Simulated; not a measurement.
{"formula": "CsBiCuCl5", "space_group": "C2/c", "property": "Bader charges", "method": {"name": "r²SCAN+rVV10, with Bader's analysis of the density", "program": "our DFT code", "known_error": "In our tests on over 100 crystals, our DFT code's and VASP's mean charges of an element differed by 0.01 e in the median, and by about 0.3 e at most, in perchlorates, where our DFT code's match a calculation with all the electrons."}, "notes": ["A Bader charge is not an oxidation state: in a salt it's usually smaller, and in an alloy it also counts how the atoms share the space.", "Our own script averages the atoms' charges, and gives any maximum of the density on a bond between two like atoms of a non-metal or metalloid to those atoms.", "The values leave out spin–orbit coupling.", "The remaining notes are on the crystal's structure and ground state.", "r²SCAN binds monovalent Cu in halides too weakly against divalent Cu and the metal, by 0.3 to 0.5 eV for each Cu atom in our tests against measurement. So it makes the real CuCl, CuBr and CuI unstable, and halides with less Cu too stable.", "r²SCAN+rVV10 puts Cu's and Ag's filled d levels too high, so such a compound's gap is typically 1 to 2 eV too narrow, and can close.", "With spin–orbit coupling a gap in r²SCAN+rVV10 is usually too narrow, so it needn't be nearer the real one than the gap without."], "structure": {"cell": {"a": 8.85, "b": 11.984, "c": 9.984, "beta": 111.33}, "sites": [["Cs", "4e", 0, 0.36, 0.25], ["Bi", "4a", 0, 0, 0], ["Cu", "4e", 0, 0.6943, 0.25], ["Cl", "4e", 0, 0.0818, 0.25], ["Cl", "8f", 0.1052, 0.2082, 0.6069], ["Cl", "8f", 0.1933, 0.4126, 0.9293]], "relaxed_in": "r²SCAN+rVV10", "starting_structure": "a calculated one from the Alexandria database"}, "values": {"mean_charges_e": {"Cs": 0.88, "Bi": 1.72, "Cu": 0.7, "Cl": -0.66}, "mean_basin_volumes_Å3": {"Cs": 38.3, "Bi": 20.9, "Cu": 15.2, "Cl": 33.3}}, "ground_state": {"method": "r²SCAN+rVV10", "program": "our DFT code", "energy_above_hull_meV_per_atom": 61, "magnetic_order": "none"}, "notes_on_the_results": {"notes": ["The basins leave out 2% of the cell, where the density is under 0.001 electrons per bohr³."]}, "run_times": {"this_property": ["Our DFT code, r²SCAN+rVV10 single point with Bader charges (16 atoms, 96 k-points): 27 s on 16 vCPUs (Intel Xeon)."]}}